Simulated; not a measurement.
{"title": "On MgF₂(110), one Mg atom takes 1 PEt₃", "sort": "ligand addition", "process": "A model of a step in thermal atomic layer etching. Materials and reagents are varied systematically, so this pair needn't be a known or workable etch.", "surface": "MgF₂(110). The reacting atom is one of the top Mg atoms, chosen for its low coordination. It starts with 5 F as neighbours, of which no F is terminal.", "notation": "Each energy is that of its equation's right side less the left, so it's negative where energy is released. What isn't in square brackets is a gas. PEt₃ is triethylphosphine.", "series": [{"series": "On fluorides and fluorinated surfaces, a metal atom takes 1 PEt₃", "what_changes": "the surface", "here": "MgF₂(110)"}, {"series": "On MgF₂(110), one Mg atom takes 1 of a neutral base", "what_changes": "the ligand", "here": "PEt₃"}, {"series": "On MgF₂(110), one Mg atom takes one PEt₃ after another", "what_changes": "their number", "here": 1}], "method": {"slab": "The slab was cut from the crystal, at r²SCAN+rVV10's lattice, as a stoichiometric and nonpolar one whose ending the learned potential PET-MAD chose. Both its sides were relaxed in r²SCAN+rVV10 before its lowest atoms were held. For this record DFT relaxed all but the 40 held atoms of the slab's 144 (Mg₄₈F₉₆), in a periodic cell of 13.02 by 13.78 Å at 62° (1.58 nm²) that is 30 Å high.", "dft": "Plane-wave PAW DFT in our DFT code, with a cutoff of 570 eV (around which the plane waves fade out), the Γ point alone, Gaussian smearing of 0.02 eV and a dipole correction. Each gas is one molecule in a box, at the same cutoff. Structures were converged on r²SCAN+rVV10's own forces, to 0.03 eV/Å unless a doubt says otherwise, by our optimiser, in which a learned potential only chooses the next point. Each energy is then a single point with a search for lower electronic states, magnetic ones included. The values in HSE06-D3(BJ), rev-vdW-DF2, RPBE and ωB97M-V are such single points on r²SCAN+rVV10's structures, and not those methods' own minima or saddles. RPBE has no dispersion term, so can put a state that dispersion binds, as it does a large adsorbed molecule, far too high.", "search": "Each changed surface was searched with the potential PET-MAD-S 1.6, learned from r²SCAN without spin, with D3(BJ) added, in 144 to 528 relaxations from random starts, short hot dynamics, ligands placed anew and hops of anions. Only forms in which every ligand is whole and bonded to the reacting atom, and no other metal atom has moved by over 1.6 Å, were counted. Those counts include a deeper search, from new starts and with more moves of anions, for the surface without its Mg atom and 2 F. The vacancy was also searched without the limit on moves. Molecules' shapes and spins were searched with the learned potential OrbMol-v2. DFT relaxed the lowest one or few of each, and its own lowest is given. A lower form may exist.", "crystal": "The bulk crystal is MgF₂ in the space group P4_2/mnm, relaxed in r²SCAN+rVV10, with a 5×5×7 mesh of k-points."}, "known_errors": ["This sort of step hasn't been checked against measurements on surfaces.", "A search with twice the effort and another seed led DFT to a form of one of the changed surfaces over 0.1 eV lower in 11 of 46 repeated cases (by up to 1.33 eV). Those repeats were made without any deeper search. On halides, slabs with 1.5 to 2.1 times the atoms changed 12 cases' energies by 0.076 eV on average (2.1% of their mean size), and by at most 0.22. VASP, on the same structures and where it found the same total moments, changed 26 cases' energies by 0.035 eV on average (1.3% of their mean size), and by at most 0.18. A finer k-mesh changed 24 cases' energies by 0.007 eV on average (0.2% of their mean size), and by at most 0.08.", "With two or more ligands on the atom, one search alone can miss a far lower form. ", "Molecules and crystals passed our check of the changes between like cases, against measured or tabulated enthalpies, which include the vibrations that these energies lack. r²SCAN+rVV10's mean errors, with their shares of the enthalpies' mean size, were 0.17 eV (5%) for 19 sublimations of halides, 0.10 eV (9%) for 13 gaseous dimers and adducts, 0.31 eV (33%) for 9 gas reactions that each exchange two to four F for Cl (half of it from InF₃ alone) and 0.33 eV (35%) for 4 reactions that form gaseous acetylacetonates. In the first two groups its values mostly lie above the enthalpies. On r²SCAN+rVV10's structures the four shares were 4, 8, 50 and 52% in HSE06-D3(BJ); 11, 10, 39 and 46% in rev-vdW-DF2; 43, 42, 41 and 53% in RPBE; 4, 5, 35 and 24% in ωB97M-V.", "Energies are electronic ones, extrapolated to no smearing, with no zero-point, thermal or entropy terms and no spin–orbit coupling. They hold for this slab and coverage, and the slab's size wasn't varied for this case.", "These are differences between minima. No barrier was calculated, nor any decomposition of the ligands, and each gas is the one written molecule, though some would condense or form larger ones."], "values": [{"quantity": "energy to take up the last ligand", "definition": "[the starting surface] + PEt₃ → [the surface with 1 PEt₃ on its Mg atom]", "eV": {"r²SCAN+rVV10": -1.69, "HSE06-D3(BJ)": -1.76, "rev-vdW-DF2": -1.4, "RPBE": -0.08, "ωB97M-V": -1.64}, "agreement": "The 4 methods with dispersion agree on the sign, and span 0.36 eV, or 21% of r²SCAN+rVV10's value. RPBE, without dispersion, has the same sign as r²SCAN+rVV10."}, {"quantity": "energy for the atom to leave with its ligands", "definition": "[the surface with 1 PEt₃ on its Mg atom] → [the surface without its Mg atom and 2 F] + MgF₂(PEt₃)", "eV": {"r²SCAN+rVV10": 6.66, "HSE06-D3(BJ)": 6.45, "rev-vdW-DF2": 5.72, "RPBE": 3.52, "ωB97M-V": 6.46}, "agreement": "The 4 methods with dispersion agree on the sign, and span 0.94 eV, or 14% of r²SCAN+rVV10's value. RPBE, without dispersion, has the same sign as r²SCAN+rVV10."}, {"quantity": "energy for the atom to leave as its plain halide", "definition": "[the starting surface] → [the surface without its Mg atom and 2 F] + MgF₂", "eV": {"r²SCAN+rVV10": 6.21, "HSE06-D3(BJ)": 5.95, "rev-vdW-DF2": 5.42, "RPBE": 4.37, "ωB97M-V": 5.95}, "agreement": "The 4 methods with dispersion agree on the sign, and span 0.79 eV, or 13% of r²SCAN+rVV10's value. RPBE, without dispersion, has the same sign as r²SCAN+rVV10."}, {"quantity": "energy of the whole removal from this site", "definition": "[the starting surface] + PEt₃ → [the surface without its Mg atom and 2 F] + MgF₂(PEt₃)", "eV": {"r²SCAN+rVV10": 4.97, "HSE06-D3(BJ)": 4.69, "rev-vdW-DF2": 4.32, "RPBE": 3.44, "ωB97M-V": 4.82}, "agreement": "The 4 methods with dispersion agree on the sign, and span 0.65 eV, or 13% of r²SCAN+rVV10's value. RPBE, without dispersion, has the same sign as r²SCAN+rVV10."}, {"quantity": "energy of the vacancy's healing", "definition": "[the surface without its Mg atom and 2 F] → [the surface without its Mg atom and 2 F, with its other metal atoms free to change sites]", "eV": {"HSE06-D3(BJ)": -0.99, "rev-vdW-DF2": -1.0, "RPBE": -0.99, "ωB97M-V": -1.03}}, {"quantity": "energy of the whole removal from the bulk crystal", "definition": "[one Mg atom's share of the bulk crystal] + PEt₃ → MgF₂(PEt₃)", "eV": {"r²SCAN+rVV10": 3.13, "HSE06-D3(BJ)": 2.97, "rev-vdW-DF2": 2.72, "RPBE": 2.11, "ωB97M-V": 3.05}, "agreement": "The 4 methods with dispersion agree on the sign, and span 0.41 eV, or 13% of r²SCAN+rVV10's value. RPBE, without dispersion, has the same sign as r²SCAN+rVV10."}], "notes": ["The energies of leaving and removal are to the vacancy at the atom's own site. Adding the energy of healing gives them once its neighbours have moved."], "states": {"about": "All of these are r²SCAN+rVV10's, unless a key names another method. An atom's number is its place in the cell, and a bonded neighbour is any atom within about 1.3 times the sum of the covalent radii. A slab's gap and edges are those of the whole thin slab at its k-points, surface states and underside included, so they aren't the material's own. Where a molecule has no bound empty level, its LUMO is a state of its box. The dipole is the whole cell's, and is positive where its positive end is on top. Numbers differ from state to state. Positions are those of the reacting atom, its ligands and their bonded neighbours, or of the atoms around a vacancy, with the vacuum along +z.", "each": [{"state": "the starting surface", "formula": "Mg₄₈F₉₆", "bonded_neighbours_Å": {"Mg47": "F111 1.91, F96 1.96, F128 1.96, F121 1.96, F118 1.96"}, "bonds_that_tie_it_to_the_surface_Å": {"Mg47": [1.91, 1.96, 1.96, 1.96, 1.96]}, "bader_charges_e": {"Mg47": 1.8}, "gap_eV": {"r²SCAN+rVV10": 6.8, "HSE06-D3(BJ)": 8.13}, "band_edges_from_the_vacuum_eV": {"r²SCAN+rVV10": {"highest_filled": -9.19, "lowest_empty": -2.39}, "HSE06-D3(BJ)": {"highest_filled": -10.33, "lowest_empty": -2.2}}, "dipole_e_Å": 0.01, "positions_Å": "Mg47 3.25 3.04 13.72; F96 2.03 4.55 13.90; F111 3.25 3.04 11.81; F118 4.48 1.52 13.90; F121 4.49 4.55 13.90; F128 2.03 1.52 13.91"}, {"state": "the surface with 1 PEt₃ on its Mg atom", "formula": "Mg₄₈PC₆H₁₅F₉₆", "other_starts_relaxed_by_dft_lie_higher_by_eV": [0.07, 0.07], "bonded_neighbours_Å": {"Mg47": "F118 2.00, F121 2.00, F111 2.00, F96 2.00, F128 2.00, P145 2.66"}, "bonds_that_tie_it_to_the_surface_Å": {"Mg47": [2.0, 2.0, 2.0, 2.0, 2.0]}, "ligands'_bonds_to_metal_atoms_Å": ["PEt₃: P145–Mg47 2.66"], "rise_from_its_starting_place_Å": 0.14, "bader_charges_e": {"Mg47": 1.77, "P145": 1.47, "sum over the ligands": 0.08}, "gap_eV": {"r²SCAN+rVV10": 4.8, "HSE06-D3(BJ)": 5.52}, "band_edges_from_the_vacuum_eV": {"r²SCAN+rVV10": {"highest_filled": -6.31, "lowest_empty": -1.51}, "HSE06-D3(BJ)": {"highest_filled": -6.85, "lowest_empty": -1.33}}, "dipole_e_Å": 0.76, "positions_Å": "Mg47 3.26 3.04 13.86; F96 1.99 4.58 13.78; F111 3.27 3.03 11.86; F118 4.51 1.48 13.84; F121 4.51 4.60 13.82; F128 1.99 1.49 13.79; P145 3.22 3.01 16.52; C146 4.76 2.84 17.51; C147 5.55 4.12 17.75; C148 2.25 1.60 17.17; C149 2.79 0.24 16.69; C150 2.39 4.47 17.27; C151 2.83 5.81 16.66; H152 4.47 2.39 18.47; H153 5.39 2.11 16.99; H154 4.98 4.84 18.34; H155 5.85 4.60 16.82; H156 6.46 3.89 18.30; H157 2.27 1.66 18.26; H158 1.21 1.72 16.85; H159 2.61 -0.54 17.43; H160 3.86 0.25 16.49; H161 2.22 -0.07 15.81; H162 2.57 4.46 18.35; H163 1.31 4.34 17.12; H164 2.14 6.06 15.84; H165 3.87 5.80 16.32; H166 2.74 6.63 17.37"}, {"state": "PEt₃", "formula": "PC₆H₁₅", "other_starts_relaxed_by_dft_lie_higher_by_eV": [0.1], "bader_charges_e": {"P1": 1.51}}, {"state": "the surface without its Mg atom and 2 F", "formula": "Mg₄₇F₉₄", "other_starts_relaxed_by_dft_lie_higher_by_eV": [0.09, 0.3], "bonded_neighbours_Å": {"F109": "Mg31 1.88, Mg29 1.89", "F94": "Mg47 1.87, Mg22 1.88", "F116": "Mg46 1.85, Mg34 1.88", "F125": "Mg20 1.86, Mg46 1.88", "Mg47": "F94 1.87, F131 1.89, F112 1.94, F97 2.03, F121 2.07", "Mg36": "F130 1.87, F131 1.88, F117 1.92, F119 2.04, F118 2.06", "Mg22": "F94 1.88, F127 1.89, F96 1.94, F126 1.98, F95 2.09", "Mg20": "F125 1.86, F133 1.90, F124 1.94, F126 1.99, F93 2.02"}, "gap_eV": {"r²SCAN+rVV10": 6.23, "HSE06-D3(BJ)": 7.53}, "dipole_e_Å": 0.28, "positions_Å": "Mg20 -0.02 1.34 13.72; Mg22 0.05 4.73 13.71; Mg36 6.48 4.38 13.76; Mg47 3.29 5.99 13.79; F94 1.91 4.73 13.98; F109 3.29 3.06 11.81; F116 4.62 1.34 13.96; F125 1.82 1.34 13.99"}, {"state": "MgF₂(PEt₃)", "formula": "MgPC₆H₁₅F₂", "other_starts_relaxed_by_dft_lie_higher_by_eV": [0.11], "bonded_neighbours_Å": {"Mg1": "F2 1.77, F3 1.78, P4 2.59"}, "bader_charges_e": {"Mg1": 1.74, "F2": -0.9, "F3": -0.9, "P4": 1.46}, "homo_lumo_gap_eV": {"r²SCAN+rVV10": 5.95, "HSE06-D3(BJ)": 6.59}, "positions_Å": "Mg1 8.03 8.48 6.90; F2 8.57 6.85 6.46; F3 7.39 10.05 6.37; P4 8.61 8.84 9.40; C5 7.22 8.92 10.60; C6 7.60 9.27 12.04; C7 9.75 7.57 10.08; C8 10.87 7.24 9.09; C9 9.50 10.43 9.61; C10 8.63 11.62 9.21; H11 6.51 9.64 10.20; H12 6.73 7.94 10.55; H13 8.05 10.26 12.10; H14 6.71 9.27 12.67; H15 8.30 8.55 12.46; H16 10.15 7.91 11.03; H17 9.15 6.68 10.27; H18 11.53 6.47 9.51; H19 11.49 8.11 8.88; H20 10.46 6.86 8.15; H21 9.86 10.51 10.64; H22 10.39 10.37 8.97; H23 7.80 11.75 9.90; H24 9.22 12.54 9.23; H25 8.22 11.49 8.21"}, {"state": "MgF₂", "formula": "MgF₂", "bonded_neighbours_Å": {"Mg1": "F3 1.74, F2 1.74"}, "bader_charges_e": {"Mg1": 1.78, "F3": -0.89}}, {"state": "the surface without its Mg atom and 2 F, with its other metal atoms free to change sites", "formula": "Mg₄₇F₉₄", "bonded_neighbours_Å": {"Mg22": "F95 1.91, F110 1.92, F120 1.97, F117 1.98, F127 1.99", "F110": "Mg22 1.92, Mg29 1.98, Mg31 1.99", "F117": "Mg46 1.95, Mg22 1.98, Mg34 2.05", "F95": "Mg22 1.91, Mg47 1.91", "F127": "Mg46 1.99, Mg22 1.99, Mg20 2.01", "F120": "Mg22 1.97, Mg47 1.97, Mg36 1.98", "Mg20": "F94 1.87, F133 1.90, F126 1.96, F93 2.01, F127 2.01", "Mg24": "F97 1.87, F128 1.90, F100 1.96, F99 2.01, F98 2.01"}, "gap_eV": {"r²SCAN+rVV10": 6.66, "HSE06-D3(BJ)": 7.96}, "dipole_e_Å": 0.46}]}, "run_times": ["r²SCAN+rVV10 relaxation in our DFT code, with the learned potential PET-MAD choosing the steps, 8 runs (141 to 166 atoms): 34 to 444 s each on 16 vCPUs (AMD EPYC, Intel Xeon).", "r²SCAN+rVV10 single point in our DFT code, with a search for lower electronic states, 8 runs (141 to 166 atoms): 56 to 194 s each on 16 vCPUs (AMD EPYC, Intel Xeon).", "search for low forms with the learned potential PET-MAD and D3(BJ), 5 runs (141 to 166 atoms): 1,875 to 3,923 s each on 16 vCPUs (AMD EPYC, Intel Xeon).", "search for low forms with the learned potential PET-MAD and D3(BJ) (144 atoms): 3,133 s on 32 vCPUs (AMD EPYC).", "rev-vdW-DF2 single point in our DFT code, with a search for lower electronic states, 4 runs (141 to 166 atoms): 37 to 190 s each on 16 vCPUs (AMD EPYC, Intel Xeon).", "RPBE single point in our DFT code, with a search for lower electronic states, 4 runs (141 to 166 atoms): 31 to 69 s each on 16 vCPUs (AMD EPYC, Intel Xeon 6975P-C).", "HSE06-D3(BJ) single point in our DFT code, with a search for lower electronic states (144 atoms): 17 s on one H100.", "ωB97M-V single point in our DFT code, with a search for lower electronic states, 3 runs (141 to 144 atoms): 32 to 34 s each on one H200.", "HSE06-D3(BJ) single point in our DFT code, with a search for lower electronic states (166 atoms): 712 s on 16 vCPUs (Intel Xeon).", "ωB97M-V single point in our DFT code, with a search for lower electronic states (166 atoms): 1,785 s on 16 vCPUs (Intel Xeon).", "search for a molecule's low forms with the learned potential OrbMol-v2, 3 runs (3 to 25 atoms): 19 to 104 s each on 8 vCPUs (AMD EPYC, Intel Xeon).", "r²SCAN+rVV10 relaxation of a molecule in our DFT code, with the learned potential OrbMol-v2 choosing the steps, 5 runs (3 to 25 atoms): 17 to 208 s each on 16 vCPUs (AMD EPYC, Intel Xeon).", "r²SCAN+rVV10 single point of a molecule in our DFT code, with a search for lower electronic states, 3 runs (3 to 22 atoms): 31 to 63 s each on 8 vCPUs (AMD EPYC).", "rev-vdW-DF2 single point of a molecule in our DFT code, with a search for lower electronic states, 2 runs (3 to 22 atoms): 17 to 40 s each on 8 vCPUs (AMD EPYC).", "RPBE single point of a molecule in our DFT code, with a search for lower electronic states, 2 runs (3 to 22 atoms): 12 to 18 s each on 8 vCPUs (AMD EPYC).", "HSE06-D3(BJ) single point of a molecule in our DFT code, with a search for lower electronic states (22 atoms): 15 s on one H200.", "ωB97M-V single point of a molecule in our DFT code, with a search for lower electronic states (22 atoms): 21 s on one H200.", "HSE06-D3(BJ) single point in our DFT code, with a search for lower electronic states, 2 runs (141 atoms): 14 to 17 s each on one H200.", "r²SCAN+rVV10 single point of a molecule in our DFT code, with a search for lower electronic states, 2 runs (25 atoms): 66 to 111 s each on 16 vCPUs (AMD EPYC 9755, Intel Xeon).", "rev-vdW-DF2 single point of a molecule in our DFT code, with a search for lower electronic states (25 atoms): 32 s on 16 vCPUs (AMD EPYC).", "RPBE single point of a molecule in our DFT code, with a search for lower electronic states (25 atoms): 21 s on 16 vCPUs (AMD EPYC).", "HSE06-D3(BJ) single point of a molecule in our DFT code, with a search for lower electronic states (25 atoms): 81 s on 16 vCPUs (AMD EPYC).", "ωB97M-V single point of a molecule in our DFT code, with a search for lower electronic states (25 atoms): 327 s on 16 vCPUs (Intel Xeon).", "HSE06-D3(BJ) single point of a molecule in our DFT code, with a search for lower electronic states (3 atoms): 21 s on 8 vCPUs (AMD EPYC).", "ωB97M-V single point of a molecule in our DFT code, with a search for lower electronic states (3 atoms): 62 s on 8 vCPUs (AMD EPYC).", "r²SCAN+rVV10 single point of the bulk crystal in our DFT code, with a search for lower electronic states (6 atoms): 4 s on 16 vCPUs (AMD EPYC).", "rev-vdW-DF2 single point of the bulk crystal in our DFT code, with a search for lower electronic states (6 atoms): 4 s on 16 vCPUs (AMD EPYC).", "RPBE single point of the bulk crystal in our DFT code, with a search for lower electronic states (6 atoms): 3 s on 16 vCPUs (AMD EPYC).", "HSE06-D3(BJ) single point of the bulk crystal in our DFT code, with a search for lower electronic states (6 atoms): 53 s on 16 vCPUs (AMD EPYC).", "ωB97M-V single point of the bulk crystal in our DFT code, with a search for lower electronic states (6 atoms): 18 s on one H200."]}